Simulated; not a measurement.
{"formula": "HgS", "space_group": "P3_221", "property": "point defect", "of": {"defect": "S vacancy"}, "method": {"name": "r²SCAN+rVV10 supercell at one k-point, searched from several starting structures in PBEsol, corrected for its size, and set against HSE06's band edges, with the energies of the states that are stable or nearly so from a larger supercell of 144 atoms", "program": "VASP 6.6.1, with our DFT code for the band edges and the permittivity, and pydefect 0.10.1 for the correction", "known_error": "Seven anion vacancies' levels were 0.6 eV from measured ones on average; formation energies were 0.5 eV off for Schottky and Frenkel pairs, nearly all in halides, and a like calculation of neutral oxygen vacancies was 0.8 eV off; those tests had no larger supercell."}, "notes": ["Charges from +2 to 0 were calculated, in a supercell of 54 atoms whose images lie 12.0 Å apart. There, at one mean-value k-point, away from Γ, VASP relaxed seven defect structures with PBEsol, and then, with r²SCAN+rVV10, the best at each charge that the defect held. A relaxation stops, often at its first step in the second functional, once it is predicted to gain under 4 meV more in the first or 8 meV in the second, and that gain is counted. One that runs out of steps may have up to 50 meV left. The size correction (after Kumagai and Oba) uses a static permittivity of 15 to 21 by axis.", "Only the nearest neighbours are listed, so longer bonds may be left out.", "The remaining notes are on the crystal's structure and ground state.", "The gap in r²SCAN+rVV10 is typically 20 to 30% too narrow, by our tests."], "caution": "Some of these results are doubtful; see the notes after them.", "structure": {"cell": {"a": 4.161, "c": 9.534}, "sites": [["Hg", "3a", 0.2768, 0, "2/3"], ["S", "3b", 0.5076, 0, "1/6"]], "relaxed_in": "r²SCAN+rVV10", "starting_structure": "a measured one from the Crystallography Open Database"}, "values": {"host_band_gap_eV": 2.21, "stable_charges": [2, 0], "further_charges_may_be_stable": true, "transition_levels": [{"charges": "+2/0", "above_valence_band_eV": 0.63, "below_conduction_band_eV": 1.58}], "formation_energy_with_fermi_level_at_valence_band_top_eV": {"+2": -0.42, "0": 0.84}, "formation_energy_with_fermi_level_in_mid_gap_eV": 0.84, "growth_for_these_energies": {"favours_the_defect": "most", "chemical_potentials_from_elements_at_0_K_eV": {"S": -0.48}, "in_equilibrium_with": ["elemental Hg"]}, "opposite_growth": {"chemical_potentials_from_elements_at_0_K_eV": {"S": 0.0}, "in_equilibrium_with": ["elemental S"], "adds_to_formation_energy_eV": 0.48}}, "ground_state": {"method": "r²SCAN+rVV10", "program": "our DFT code", "energy_above_hull_meV_per_atom": 0, "magnetic_order": "none"}, "notes_on_the_results": {"notes": ["Aligned by the mean electrostatic potential, HSE06's valence-band top lies 0.36 eV below r²SCAN+rVV10's, and its conduction-band bottom 0.20 eV above r²SCAN+rVV10's, whose gap is 1.65 eV with the supercell's settings. These values leave out spin–orbit coupling, which narrows the ground state's gap by 0.02 eV. Unless it is said below, a deep level stays put while those edges move, so its depth changes by that edge's shift.", "With r²SCAN+rVV10, VASP also relaxed the states that are stable or nearly so in a larger supercell, of 144 atoms whose images lie 15.7 Å apart, and corrected them likewise. That changed their energies by +0.22 eV at +2 and +0.09 eV at 0. The results include those changes, while the structures, the relaxation that follows a capture and the energy of any state that wasn't run there are the first cell's. Counting from the valence-band top, the first cell alone gave (+2/0) at 0.69 eV.", "Not every state passed its checks in the larger supercell: at a charge of +1, a carrier that was held in the first cell didn't stay localised there. So that cell gives no settled energy at a charge of +1. Any figure for that charge is only rough, and takes its change from the nearest states that passed, as +0.16 eV at +1.", "The level (+2/0) takes more than one electron at once, but the energy at a charge of +1 isn't settled, so a negative U isn't shown.", "At a charge of +2, one Hg atom nearby moves 1.0 Å away from the site, and then has 3 S at 2.47 to 2.60 Å, while one other Hg atom moves 0.9 Å away from the site. At a charge of 0, its 2 nearest Hg (at first 2.39 Å away) move about 0.5 Å inwards.", "No figures are given for its capture of an electron at a charge of +2, since the larger supercell changed the energies of the two charges very unequally, but the atoms' relaxation between them was calculated only in the smaller one.", "No run was made at a negative charge, since the search stops where PBEsol shows no level of the defect's own for more electrons, so such a state isn't ruled out.", "This method gives each carrier all of its band edge's move from r²SCAN to HSE06, or none of it, though a carrier may really take a part. Carriers that several atoms near the defect share, or that spread widely only in the larger supercell, are given none, which may leave the calculated state too low at a charge of +1. So the energy at a charge of +1 turns on that, and isn't settled.", "These numbers aren't settled, and are only for information. With the Fermi level at the valence-band top, the formation energy came out at 0.62 eV at a charge of +1.", "With the Fermi level less than 0.21 eV above the valence-band top its energy is below zero, so it would form until it had pushed the Fermi level back."]}, "run_times": {"this_property": ["Our DFT code, r²SCAN single point, 2 runs (6 atoms): 6 s (72 k-points) and 11 s (300 k-points) on 4 vCPUs (AMD EPYC).", "Our DFT code, r²SCAN single point with band energies, 4 runs (6 atoms): from 6 s (72 k-points, bands at 12 k-points) to 11 s (72 k-points, bands at 69 k-points) on 4 vCPUs (AMD EPYC), summing to 30 s.", "Our DFT code, HSE06 single point with band energies (6 atoms, 72 k-points, bands at 2 k-points): 20 s on 16 vCPUs (AMD EPYC).", "Our DFT code, r²SCAN DFPT Γ-point phonons, permittivity and Born charges with their ground state (6 atoms, 144 k-points, further k-points of its own for the field's response): 19 s on 16 vCPUs (AMD EPYC).", "pydefect, finite-size charge corrections, 10 runs: 2 to 3 s each on 4 vCPUs (AMD EPYC), summing to 26 s.", "Its runs, timed or not, include those on the perfect crystal, and any on an element, but not those behind its hull of competing phases."]}}